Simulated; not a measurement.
{"formula": "Ti5Nb3", "space_group": "Pmm2", "property": "electric field gradients and quadrupole couplings", "method": {"name": "r²SCAN", "program": "dft", "known_error": "In our tests on 74 crystals, none a known magnet or with a U, 83 quadrupole couplings lay typically 10% from the measured ones, but small ones can be far off, and in four salts with nearly degenerate d orbitals Fe's Mössbauer splittings were mostly 1.6 to 3 times too large."}, "notes": ["The gradients are for atoms at rest. Vzz is the tensor's principal value of largest size. A coupling is the size of eQVzz/h, for the isotope's tabulated quadrupole moment Q (Stone, IAEA, INDC(NDS)-0833, 2021). A site's number counts its element's sites in the structure's order.", "The gradients are those of the magnetic state, whose order, uneven filling of the orbitals or slight distortion can give a site a gradient or an asymmetry that the structure's symmetry forbids. Where it makes a site's atoms differ, the largest is given. An NQR line leaves out the hyperfine field of that order, which would split it."], "caution": "Some of these results are doubtful; see the notes after them.", "structure": {"cell": {"a": 3.283, "b": 6.551, "c": 6.576}, "sites": [["Ti", "1a", 0, 0, 0], ["Ti", "1a", 0, 0, 0.4697], ["Ti", "1b", 0, 0.5, 0.4835], ["Ti", "2h", 0.5, 0.2474, 0.7394], ["Nb", "1b", 0, 0.5, 0.9874], ["Nb", "2h", 0.5, 0.2557, 0.2321]], "relaxed_in": "r²SCAN", "starting_structure": "a calculated one from the Alexandria database"}, "values": {"sites": {"Ti1": {"Vzz_1e21_V_per_m2": -0.23, "asymmetry": 0.45, "isotope": "49Ti", "quadrupole_coupling_size_MHz": 1.36, "highest_NQR_line_MHz": 0.285}, "Ti2": {"Vzz_1e21_V_per_m2": 0.36, "asymmetry": 0.61, "isotope": "49Ti", "quadrupole_coupling_size_MHz": 2.18, "highest_NQR_line_MHz": 0.449}, "Ti3": {"Vzz_1e21_V_per_m2": 0.48, "asymmetry": 0.92, "isotope": "49Ti", "quadrupole_coupling_size_MHz": 2.89, "highest_NQR_line_MHz": 0.563}, "Ti4": {"Vzz_1e21_V_per_m2": -0.8, "asymmetry": 0.19, "isotope": "49Ti", "quadrupole_coupling_size_MHz": 4.77, "highest_NQR_line_MHz": 1.02}, "Nb1": {"Vzz_1e21_V_per_m2": -0.73, "asymmetry": 0.33, "Vzz_axis": "along a", "isotope": "93Nb", "quadrupole_coupling_size_MHz": 5.65, "highest_NQR_line_MHz": 0.933}, "Nb2": {"Vzz_1e21_V_per_m2": 2.1, "asymmetry": 0.33, "Vzz_axis": "at 39° to its shortest bond (to Ti)", "isotope": "93Nb", "quadrupole_coupling_size_MHz": 16.2, "highest_NQR_line_MHz": 2.68}}}, "ground_state": {"method": "r²SCAN", "program": "dft", "energy_above_hull_meV_per_atom": 54, "magnetic_order": "antiferromagnetic"}, "notes_on_the_results": {"notes": ["By Löwdin's projections, Nb1's d orbitals hold 4.57 electrons, and dxy + dx²−y² − (dxz + dyz)/2 − dz² is 0.00, with z along the axis of Vzz; Nb2's d orbitals hold 4.58 electrons, and dxy + dx²−y² − (dxz + dyz)/2 − dz² is +0.03, with z along the axis of Vzz. These counts move charge from anions to cations, so they compare only between sites with like neighbours, and to about 0.03 electron. A positive imbalance makes Vzz more positive, but uneven p orbitals, which aren't counted, often outweigh it.", "At Ti1, Ti2, Ti3 and Ti4, a coarser mesh of k-points may change the gradient by up to a quarter, or by 0.04 × 10²¹ V/m² where it is small.", "Where the asymmetry is near 1, Vzz's sign and axis say little.", "The remaining notes are on the crystal's structure and ground state.", "Only some starts reach its moments, and DFT often gives such a metal moments that the real one lacks, so this one's may not be real."]}, "run_times": {"this_property": ["r²SCAN single point with electric field gradients, 2 runs (16 atoms, spin-polarised): 2.0 min (320 k-points) and 3.5 min (720 k-points) on 16 vCPUs (AMD EPYC).", "r²SCAN single point (16 atoms, 320 k-points, spin-polarised): 2.1 min on 16 vCPUs (AMD EPYC).", "Together these used 2.0 vCPU-hours."]}}